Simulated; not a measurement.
{"formula": "NaCeBrCl4", "space_group": "C2/m", "property": "effective masses", "method": {"name": "r²SCAN+rVV10 without spin–orbit coupling or phonons, as the bare bands' conductivity masses, averaged over each edge's carriers at 300 K", "program": "The DFT code and BoltzTraP2 26.3.1"}, "notes": ["A carrier's mass is the harmonic mean over directions.", "The distance to the next band is the least at one k-point, among the states within 0.1 eV of the edge.", "A density-of-states mass gives the effective density of states at 300 K, and can lie under the conductivity mass where a band isn't parabolic.", "Values are capped at 50 mₑ. A heavier mass is only rough, and the interpolation's noise can make it far too light.", "Coordinates of k are in the reciprocal axes of the conventional cell.", "The remaining notes are on the crystal's structure and ground state.", "The gap of a halide in r²SCAN+rVV10 is typically 25 to 35% too narrow, by our tests."], "caution": "Some of these results are doubtful; see the notes after them.", "structure": {"cell": {"a": 12.148, "b": 8.646, "c": 8.724, "beta": 104.53}, "sites": [["Na", "4i", 0.1181, 0, 0.3781], ["Ce", "4i", 0.3396, 0, 0.8126], ["Br", "4i", 0.4184, 0, 0.1515], ["Cl", "4i", 0.1152, 0, 0.7012], ["Cl", "4i", 0.3461, 0, 0.5199], ["Cl", "8j", 0.1531, 0.2038, 0.1565]], "relaxed_in": "r²SCAN+rVV10", "starting_structure": "a calculated one from the Alexandria database"}, "values": {"electron_mass_mₑ": "over 50", "electron_masses_by_direction_mₑ": {"at 2° from the normal to the bc plane": "over 50", "along b": "over 50", "at 2° from c": "over 50"}, "electron_density_of_states_mass_mₑ": 41, "effective_density_of_conduction_states_at_300_K_per_cm3": 6.6e+21, "conduction_bottom_at": "zone-boundary point k = (1, 0, 0)", "distance_to_the_next_conduction_band_eV": 0.01, "hole_mass_mₑ": 3.3, "hole_masses_by_direction_mₑ": {"at 3° from a": 2.0, "along b": 2.6, "at 3° from the normal to the ab plane": 30}, "hole_density_of_states_mass_mₑ": 3.7, "effective_density_of_valence_states_at_300_K_per_cm3": 1.8e+20, "valence_top_at": "zone-boundary point k = (0, 0, 0.5)", "distance_to_the_next_valence_band_eV": 0.04}, "ground_state": {"method": "r²SCAN+rVV10", "program": "dft", "energy_above_hull_meV_per_atom": 102, "magnetic_order": "none"}, "notes_on_the_results": {"notes": ["The conduction band comes within 0.02 eV of its bottom at the zone-boundary point k = (0, 0, 0.5) too.", "Electrons, whose edge lies at the zone-boundary point k = (1, 0, 0): 2400 mₑ at 2° from the normal to the bc plane, 2600 along b and 2800 at 2° from c, with a harmonic mean of 2600. Their band comes within 0.02 eV of that edge at the zone-boundary point k = (0, 0, 0.5), where the gap counts as direct. Their density-of-states mass, with all bands and valleys, is 41.0 mₑ. At the edge's own wavevector, the next band lies 0.02 eV higher. Among the states within 0.1 eV of the edge, that vertical distance falls to about 0.01 eV.", "HSE06 puts the conduction bottom at Γ, so the electrons' masses may differ from these.", "With spin–orbit coupling the conduction bottom is at Γ, so the electrons' masses may differ from these.", "The conduction band may be cerium's 4f, which r²SCAN misplaces.", "The remaining notes are on the crystal's structure and ground state.", "The crystal's relaxation moved far from the starting structure."], "on_the_method": {"known_error": "We have no test on bands as narrow as its electrons' and holes', whose masses depend strongly on the functional, and whose real carriers often hop as small polarons."}}, "run_times": {"this_property": ["r²SCAN+rVV10 single point with band energies, 4 runs (14 atoms, 24 k-points): from 12 s (bands at 251 k-points) to 33 s (bands at 320 k-points) on 16 vCPUs, summing to 95 s.", "r²SCAN+rVV10 single point with band energies, 2 runs (14 atoms, 24 k-points): 15 s (bands at 1 k-point) and 16 s (bands at 5 k-points) on 4 vCPUs (Intel Xeon).", "BoltzTraP2, band interpolation and Boltzmann transport (14 atoms, 18 bands, 262 irreducible k-points): 6 s on 4 vCPUs (Intel Xeon).", "Together these used 28 vCPU-minutes."]}}